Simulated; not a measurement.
{"formula": "Mg2OS", "space_group": "Pmmn", "property": "band gap", "method": {"name": "HSE06, without phonons or spin–orbit coupling, but for the values that name the coupling", "program": "dft"}, "notes": ["Coordinates of k are in the reciprocal axes of the conventional cell."], "values": {"band_gap_eV": 4.36, "gap_type": "indirect, but nearly direct", "valence_top_at": "zone-boundary point k = (0, 0, 0.5)", "conduction_bottom_at": "Γ", "least_direct_gap_eV": 4.37, "least_direct_gap_at": "Γ", "band_gap_with_spin_orbit_eV": 4.36}, "structure": {"origin_choice": 2, "cell": {"a": 3.526, "b": 3.994, "c": 7.872}, "sites": [["Mg", "2a", 0.25, 0.25, 0.1596], ["Mg", "2b", 0.25, 0.75, 0.4419], ["O", "2a", 0.25, 0.25, 0.4185], ["S", "2a", 0.25, 0.25, 0.8363]], "relaxed_in": "r²SCAN", "starting_structure": "a calculated one from the Alexandria database"}, "ground_state": {"method": "r²SCAN", "program": "dft", "energy_above_hull_meV_per_atom": 68, "band_gap_eV": 3.94, "magnetic_order": "none"}, "notes_on_the_results": {"notes": ["Spin–orbit coupling doesn't change the gap in r²SCAN on this structure, and so is taken not to change HSE06's."], "on_the_method": {"known_error": "In our tests on crystals other than halides to which it gave 4 to 6 eV, HSE06 missed 14 measured band gaps by 0.4 eV on average, nearly always too narrow, and 28 edges of absorption by as much, either way."}}, "run_times": {"this_property": ["HSE06 single point (8 atoms, 64 k-points): 8 s on 16 vCPUs (AMD EPYC).", "r²SCAN+SOC single point with band energies (8 atoms, 80 k-points, with a search for the band edges over many further k-points): 6 s on 16 vCPUs (AMD EPYC).", "Together these used 3.7 vCPU-minutes.", "Of these, the runs added for a study of the band edges with spin–orbit coupling (methods run: r²SCAN+SOC) used 96 vCPU-seconds.", "A calculation may also rest on runs that weren't added for it."]}}